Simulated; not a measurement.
{"formula": "Ne", "space_group": "Fm-3m", "property": "refractive index and optical absorption", "method": {"name": "r²SCAN+rVV10 by independent particles, moved to HSE06's gap, without excitons, local fields, phonons or spin–orbit coupling", "program": "dft", "known_error": "In our tests on three crystals of molecules or rare-gas atoms the refractive index was 6 to 9% too high, partly because their relaxed cells are denser than the measured ones."}, "notes": ["The onsets rest on HSE06's gap, which is too narrow in such crystals, and leave out excitons, which lower a real edge and so take back much of that error, or reverse it. In our two tests, that gap lay 0.3 and 0.4 eV above the measured edge of absorption.", "The remaining notes are on the crystal's structure and ground state.", "In a crystal of molecules, the gap in r²SCAN+rVV10 was typically 35 to 45% narrower than by G₀W₀ in our tests."], "caution": "The crystal's structure or ground state is in some doubt; see the notes after the results.", "structure": {"cell": {"a": 4.025}, "sites": [["Ne", "4a", 0, 0, 0]], "relaxed_in": "r²SCAN+rVV10", "starting_structure": "a measured one from the Crystallography Open Database"}, "values": {"refractive_index_at_long_wavelengths": 1.16, "electronic_permittivity": 1.34, "refractive_index_at_589_nm": 1.16, "abbe_number": 270, "onset_of_direct_absorption_at_1_per_μm_eV": 14.92, "onset_above_band_gap_eV": 0.0, "onset_of_direct_absorption_at_10_per_μm_eV": 15.26, "direct_absorption_at_589_nm_per_μm": 0, "efficiency_of_an_ideal_solar_cell_0.5_μm_thick_by_direct_absorption_percent": 0.0}, "ground_state": {"method": "r²SCAN+rVV10", "program": "dft", "energy_above_hull_meV_per_atom": 0, "magnetic_order": "none"}, "notes_on_the_results": {"notes": ["Every transition is moved up by 1.65 eV, which makes the least direct gap 14.92 eV, as in HSE06. That is also its band gap.", "The transition across r²SCAN+rVV10's least direct gap, at Γ, is allowed: its Kane energy 2|p|²/m is 6.75 eV, as a mean over polarisations. That is summed over the 3 transitions within about 0.03 eV of the lowest.", "The remaining notes are on the crystal's structure and ground state.", "Its volume ends 26% smaller and its cell's a ends 10% shorter than in the measured structure from which it began. The calculation leaves out thermal and zero-point expansion."]}, "run_times": {"this_property": ["HSE06 single point with band energies (1 atom, 7×7×7 k-mesh, bands at 3 k-points): 6 s on 16 vCPUs (AMD EPYC).", "r²SCAN+rVV10 single point with independent-particle optics (1 atom, 10×10×10 k-mesh, 11 bands, k·p interpolation between the k-points): 8 s on 4 vCPUs (AMD EPYC).", "r²SCAN+rVV10 single point with independent-particle optics (1 atom, 10×10×10 k-mesh, 1 k-point for the optics, 5 empty bands): 3 s on 4 vCPUs (AMD EPYC).", "Together these used 2.3 vCPU-minutes."]}}